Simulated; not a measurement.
{"formula": "ScCo4B4", "space_group": "P4_2/nmc", "property": "altermagnetism and spin splitting", "method": {"name": "r²SCAN", "program": "dft", "known_error": "Its classing of a given order agreed with a second analysis for all 137 antiferromagnets in our tests, so it is as sure as the calculated order and structure."}, "notes": ["The remaining notes are on the crystal's structure and ground state.", "r²SCAN puts the magnetic metals Cr, Fe and Co too low in energy beside many of their compounds, so one that has been made can seem unstable, most of all where that element is among its competing phases.", "r²SCAN can give a metal moments that are too large, or that the real one lacks, and can choose the wrong order."], "caution": "The crystal's structure or ground state is in some doubt; see the notes after the results.", "structure": {"origin_choice": 2, "cell": {"a": 4.929, "c": 6.775}, "sites": [["Sc", "2a", 0.75, 0.25, 0.75], ["Co", "8g", 0.25, 0.5039, 0.6127], ["B", "8g", 0.25, 0.0734, 0.9089]], "relaxed_in": "r²SCAN", "starting_structure": "a calculated one from the Alexandria database"}, "values": {"is_altermagnet": false, "largest_spin_moment_within_a_sphere_μB": 0.59}, "ground_state": {"method": "r²SCAN", "program": "dft", "energy_above_hull_meV_per_atom": 3, "magnetic_order": "antiferromagnetic"}, "notes_on_the_results": {"notes": ["In the calculated order, spins are parallel out to 2.43 Å, and opposed in all of the Co–Co pairs at 2.50 Å and in none at 2.53 Å. The real crystal's pattern can be another.", "It isn't an altermagnet, since a translation takes one spin's atoms to the other's, which makes the two spins' bands the same at every k-point. None of the orders that were searched is one.", "The remaining notes are on the crystal's structure and ground state.", "In its magnetic order, a distortion shifts atoms by up to 0.04 Å, which is averaged out in the structure that is given."]}}